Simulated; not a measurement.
{"formula": "Ba3Al2P4", "space_group": "C2/c", "property": "Seebeck coefficient against doping and temperature", "of": {"carriers": "holes"}, "method": {"name": "Boltzmann equation at a constant relaxation time, on r²SCAN's bands with spin–orbit coupling and without rVV10", "program": "The DFT code and BoltzTraP2 26.3.1", "known_error": "In our only tests with gaps over 1 eV in r²SCAN, on three oxides and TiCoSb, whose gaps reach 2.2 eV, it fell short of all 14 measured coefficients, typically by a third."}, "notes": ["BoltzTraP2 interpolated the bands from 241 k-points that symmetry leaves distinct, and misses further points near the edges by about 1 meV.", "Each mass is that of one parabolic band with as many holes and the same conductivity or Seebeck coefficient.", "The values without an axis are for grains of all orientations side by side. In so low a symmetry the axes are the conductivity's principal ones, which are found anew at each doping and temperature.", "While one sign of carrier conducts, the coefficient depends on how the relaxation time changes with energy, and not on its length. The second set of values has scattering in proportion to the density of states, which in doped crystals missed measurements by more, nearly always falling short, and sometimes had the wrong sign.", "The highest power factor is sought among the dopings of 10¹⁷ to 10²¹ per cm³ that give the coefficient the carriers' own sign, and leave the Fermi level within 0.5 eV of the gap.", "Doping only moves the Fermi level in the static crystal's bands, which is crude at 10²¹ per cm³. Phonon drag and polarons are left out, and whether the crystal can be so doped or so heated isn't calculated.", "The remaining notes are on the crystal's structure and ground state.", "The gap in r²SCAN+rVV10 is typically 20 to 30% too narrow, by our tests."], "caution": "Some of these results are doubtful; see the notes after them.", "values": {"net_doping_per_cm3": [1e+18, 1e+19, 1e+20, 1e+21], "seebeck_coefficient_microvolt_per_K": {"300 K": [494, 300, 138, 49], "600 K": [618, 421, 235, 95], "900 K": [689, 494, 300, 133]}, "seebeck_coefficient_with_scattering_by_density_of_states_microvolt_per_K": {"300 K": [412, 220, 61, -16], "600 K": [522, 325, 139, 3], "900 K": [593, 396, 203, 39]}, "seebeck_coefficient_by_axis_microvolt_per_K": {"best conducting": {"300 K": [494, 301, 136, 31], "600 K": [607, 410, 221, 70], "900 K": [670, 473, 278, 104]}, "second": {"300 K": [481, 287, 121, 118], "600 K": [606, 409, 331, 162], "900 K": [770, 576, 380, 187]}, "third": {"300 K": [516, 326, 190, 50], "600 K": [714, 517, 226, 121], "900 K": [702, 511, 322, 181]}}, "conductivity_over_relaxation_time_1e18_per_ohm_m_s": {"300 K": [0.047, 0.46, 4.0, 20], "600 K": [0.031, 0.31, 2.8, 17], "900 K": [0.021, 0.21, 2.0, 14]}, "conductivity_over_relaxation_time_by_axis_1e18_per_ohm_m_s": {"best conducting": {"300 K": [0.11, 1.1, 9.8, 43], "600 K": [0.073, 0.72, 6.6, 35], "900 K": [0.046, 0.45, 4.3, 27]}, "second": {"300 K": [0.019, 0.18, 1.5, 12], "600 K": [0.011, 0.11, 0.99, 11], "900 K": [0.01, 0.1, 1.0, 10]}, "third": {"300 K": [0.0087, 0.085, 0.81, 5.2], "600 K": [0.0096, 0.096, 0.95, 5.4], "900 K": [0.0074, 0.073, 0.69, 5.2]}}, "undoped_seebeck_coefficient_microvolt_per_K": {"900 K": -66}, "undoped_seebeck_coefficient_with_scattering_by_density_of_states_microvolt_per_K": {"900 K": 31}, "undoped_seebeck_coefficient_by_axis_microvolt_per_K": {"best conducting": {"900 K": 306}, "second": {"900 K": -573}, "third": {"900 K": -329}}, "undoped_conductivity_over_relaxation_time_1e18_per_ohm_m_s": {"900 K": 0.0014}, "undoped_conductivity_over_relaxation_time_by_axis_1e18_per_ohm_m_s": {"best conducting": {"900 K": 0.0021}, "second": {"900 K": 0.0011}, "third": {"900 K": 0.00094}}, "undoped_carriers_of_each_sign_per_cm3": {"900 K": 3.1e+16}, "fermi_level_below_the_valence_band_top_eV": {"300 K": [-0.08, -0.02, 0.06, 0.2], "600 K": [-0.24, -0.12, 0.01, 0.18], "900 K": [-0.44, -0.26, -0.07, 0.14]}, "conductivity_mass_in_electron_masses": {"300 K": [0.6, 0.61, 0.7, 1.4], "600 K": [0.9, 0.91, 0.99, 1.6], "900 K": [1.3, 1.4, 1.4, 2.0]}, "seebeck_mass_in_electron_masses": {"300 K": [1.0, 1.0, 1.2, 1.7], "600 K": [1.3, 1.3, 1.4, 1.7], "900 K": [1.5, 1.6, 1.6, 1.7]}, "highest_power_factor_over_relaxation_time_1e10_W_per_m_K2_s": {"300 K": 7.7, "600 K": 19, "900 K": 27}, "doping_at_that_power_factor_per_cm3": {"300 K": 1e+20, "600 K": 3e+20, "900 K": 6e+20}, "seebeck_coefficient_at_that_power_factor_microvolt_per_K": {"300 K": 123, "600 K": 154, "900 K": 168}, "gap_of_these_bands_eV": 1.42}, "structure": {"cell": {"a": 13.599, "b": 10.476, "c": 6.998, "beta": 94.86}, "sites": [["Ba", "4e", 0, 0.1005, 0.25], ["Ba", "8f", 0.1282, 0.3703, 0.571], ["Al", "8f", 0.2061, 0.1228, 0.9338], ["P", "8f", 0.1222, 0.3141, 0.0275], ["P", "8f", 0.1689, 0.07, 0.6012]], "relaxed_in": "r²SCAN+rVV10", "starting_structure": "a calculated one from the Open Quantum Materials Database"}, "ground_state": {"method": "r²SCAN+rVV10", "program": "dft", "energy_above_hull_meV_per_atom": 12, "magnetic_order": "none"}, "notes_on_the_results": {"notes": ["The bands have a gap of 1.42 eV, against a gap of 1.42 eV without spin–orbit coupling.", "Within 0.3 eV of their top, the valence bands have maxima at Γ (one valley), at the zone-boundary point k = (0.5, 0.5, −0.5) (2 valleys, 0.17 eV lower), at a point near k = (0, 0.33, 0) (2 valleys, 0.25 eV lower) and at a point near k = (0.98, 0.15, 0) (2 valleys, 0.26 eV lower). Here k is in the reciprocal axes of the conventional cell. Valleys with a barrier of under 15 meV between them count as one.", "The undoped values hang on the gap, and the coefficient above all on the assumption that electrons and holes have the same relaxation time. At 900 K the two sets disagree even in its sign, so the bands alone don't settle it. At 900 K they hold only for a perfect crystal, since a real one's defects can outnumber so few carriers. At 300 and 600 K the gap is too wide for the sums to give them.", "The remaining notes are on the crystal's structure and ground state.", "The crystal lies 12 meV per atom above another structure of this formula, one from the Materials Project in space group Pnma."]}, "run_times": {"this_property": ["r²SCAN single point (18 atoms, 24 k-points): 10 s on 4 vCPUs (AMD EPYC).", "r²SCAN single point (18 atoms, 90 k-points): 10 s on 16 vCPUs (AMD EPYC).", "r²SCAN single point with band energies (18 atoms, 24 k-points, bands at 64 k-points): 13 s on 16 vCPUs (AMD EPYC).", "r²SCAN single point with band energies (18 atoms, 24 k-points, bands at 5 k-points): 13 s on 4 vCPUs (AMD EPYC).", "r²SCAN+SOC single point with band energies, 3 runs (18 atoms, 24 k-points): from 19 s (bands at 30 k-points) to 3.4 min (bands at 136 k-points) on 16 vCPUs, summing to 5.9 min.", "BoltzTraP2, band interpolation and Boltzmann transport (18 atoms, 17 bands, 241 irreducible k-points): 5 s on 4 vCPUs (AMD EPYC).", "BoltzTraP2, band interpolation and search for valleys (18 atoms, 17 bands, 241 irreducible k-points): 3 s on 4 vCPUs (AMD EPYC).", "Together these used 1.7 vCPU-hours."]}}